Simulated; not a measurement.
{"formula": "MgSnTe2", "space_group": "P3m1", "property": "spin–orbit splittings at the band edges", "method": {"name": "r²SCAN with spin–orbit coupling", "program": "dft", "known_error": "In our tests on 11 semiconductors with no atom heavier than tellurium, r²SCAN's split-off energies were typically 5% under the measured ones (in Carrier and Wei, arXiv:cond-mat/0403409), while its gaps are usually too narrow, and its spin splittings have had only one test against measurement (Sakano et al., arXiv:1205.3005)."}, "notes": ["The bands, and so the gap, were made self-consistent with spin–orbit coupling, with no atom moved.", "Coordinates of k are in the reciprocal axes of the conventional cell.", "The remaining notes are on the crystal's structure and ground state.", "The gap in r²SCAN+rVV10 is typically 20 to 30% too narrow, by our tests.", "With spin–orbit coupling a gap in r²SCAN+rVV10 is usually too narrow, so it needn't be nearer the real one than the gap without."], "structure": {"cell": {"a": 4.5, "c": 7.692}, "sites": [["Mg", "1a", 0, 0, 0], ["Sn", "1b", "1/3", "2/3", 0.4368], ["Te", "1a", 0, 0, 0.6367], ["Te", "1c", "2/3", "1/3", 0.1336]], "relaxed_in": "r²SCAN+rVV10", "starting_structure": "a calculated one from the Alexandria database"}, "values": {"r²SCAN_gap_without_the_coupling_eV": 1.57, "r²SCAN_gap_with_the_coupling_eV": 1.38, "valence_top_at": "near k = (0.05, 0.05, 0.5)", "conduction_bottom_at": "near k = (0.02, 0, 0.5)", "valence_spin_splitting_meV": 200, "conduction_spin_splitting_meV": 74, "conduction_spin_splitting_coefficient_α_eV_Å": 1.1}, "ground_state": {"method": "r²SCAN+rVV10", "program": "dft", "energy_above_hull_meV_per_atom": 62, "magnetic_order": "none"}, "notes_on_the_results": {"notes": ["Without the coupling, neither edge is a threefold level that lies clear of the other bands, so no split-off energy is given.", "Spins at the valence edge: the band's two branches lie 197 meV apart. The edge lies 0.145 Å⁻¹ from A, where time reversal makes them meet, and 178 meV higher than the band there. The mean of the two branches is higher at the edge too, and without the coupling the edge already lies 0.15 Å⁻¹ from A. So it has been moved by something besides the splitting, and no linear coefficient describes it. Close to A the band's branches part by 2αk, with α of 1.28 eV Å across [0 0 1] and next to nothing along it, which doesn't count as the edge's.", "Spins at the conduction edge: the band's two branches lie 74 meV apart. The edge lies 0.034 Å⁻¹ from A, where time reversal makes them meet, and 21 meV lower than the band there. Near A they part by 2αk, with a linear coefficient α of 1.12 eV Å across [0 0 1] and next to nothing along it. The spins circle round the point at right angles to k, in Rashba's pattern. Their component along any one axis makes up at most 50% of their squared length, with each direction of k weighted by its splitting squared. Rashba's pattern makes up 100% of the spins' squared length, with the same weights."]}, "run_times": {"this_property": ["r²SCAN single point, 2 runs (4 atoms): 5 s (75 k-points) and 10 s (375 k-points) on 4 vCPUs (AMD EPYC).", "r²SCAN single point with band energies, 4 runs (4 atoms, 75 k-points): from 7 s (bands at 37 k-points) to 10 s (bands at 70 k-points) on 4 vCPUs (AMD EPYC), summing to 31 s.", "r²SCAN+SOC single point with band energies (4 atoms, 75 k-points, with a search for the band edges over many further k-points): 8 s on 16 vCPUs (AMD EPYC).", "Together these used 5.2 vCPU-minutes."]}}